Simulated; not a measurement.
{"material": "amorphous Al₆₆Ta₂₀Hf₁₄ oxide", "family": "amorphous high-κ oxides", "design": {"base": "Al", "second": "Hf", "second_percent": 14, "third": "Ta", "third_percent": 20, "fourth": null, "fourth_percent": 0, "nitrogen": 0}, "nominal_atomic_percent": {"Al": 23.83, "Hf": 5.05, "O": 63.9, "Ta": 7.22}, "method": "The learned potential PET-MAD-S 1.6 cooled 6 melts of about 98 atoms (starting temperature 2900 to 3400 K) at 63 to 76 K/ps, with its pressure corrected to DFT's, to 45% of their starting temperature, and then to 300 K in a few ps. r²SCAN+rVV10 then relaxed each glass's atoms and volume at 0 K. Springs kept the hot anions from pairing. So fast a quench leaves more disorder than a real glass has, and the composition may really crystallise or unmix. VASP then calculated the cells in r²SCAN+rVV10 at one k-point, without spin. A cell counts as relaxed if no force is over 0.15 eV/Å. A learned potential proposes how the ions follow a strain or a field, and directions in which it slides are pinned. That can leave one cell's modulus a fifth too high. The moduli are Voigt's averages, an upper bound. Neighbours are counted within 1.32 times the cation's usual distance to its three nearest anions, and their means are over the cations. The mean bond length averages each kind of bond's median. The formation energy is from the elements' crystals and molecules, whose runs had their own cutoff and k-meshes, with no correction. The electrons' responses are plain r²SCAN's. The spectrum is of independent electrons on a finer mesh, with the empty bands raised by HSE06's shift. Tauc's line is fitted where α is 30,000 to 200,000 per cm, and no gap is given where it ends well below the cells' lowest transitions. The index is at 633 nm, from ε∞ in a finite field, with that spectrum's dispersion.", "check_against_measurements": {"summary": "Against measurements on dense films and bulk glasses of oxides and oxynitrides, this method's mean error, and its root-mean-square error in a change, were: density 1% low and 5% (45 cases); Young's modulus 18% low and 21% (29 cases); index 1% high and 3% (34 cases); dielectric constant κ 3% low and 37% (76 cases); Tauc gap 13% low and 23% (31 cases, and 1 with no value). Over amorphous materials of all sorts, they were 1% high and 2% for 50 bond lengths, and 1% high and 13% for 53 coordination numbers. No formation energy or thermal conductivity was compared.", "properties": {"density": {"bar": "met", "least_change_taken_as_resolved": "12%"}, "Young's modulus": {"bar": "missed, with an error in a change of 21% (23% among films), against a bar of 11% and 64% for predicting no change", "least_change_taken_as_resolved": "26%"}, "refractive index": {"bar": "missed, with an error in a change of 4.1% among films, against a bar of 3.5% and 19% for predicting no change", "least_change_taken_as_resolved": "7%"}, "dielectric constant κ": {"bar": "missed, with an error in a change of 37% (45% among films), against a bar of 15% and 90% for predicting no change", "least_change_taken_as_resolved": "57%"}, "Tauc gap": {"bar": "missed, with an error in a change of 23%, against a bar of 9% and 39% for predicting no change", "least_change_taken_as_resolved": "26%"}, "mean bond length": {"bar": "missed, with an error in a change of 2.7% among films, against a bar of 2% and 22% for predicting no change", "least_change_taken_as_resolved": "4%"}, "mean coordination number": {"bar": "missed, with an error in a change of 13% (15% among films), against a bar of 10% and 69% for predicting no change", "least_change_taken_as_resolved": "17%"}}}, "density_g_per_cm3": {"mean": 5.618, "standard_error": 0.094, "cells": 6}, "youngs_modulus_gpa": {"mean": 156.204, "standard_error": 10.209, "cells": 6}, "refractive_index": {"mean": 1.876, "standard_error": 0.02, "cells": 4}, "static_dielectric_constant": {"mean": 12.905, "standard_error": 0.834, "cells": 4}, "tauc_gap_ev": {"mean": 5.067, "standard_error": 0.087, "cells": 4}, "mean_coordination": {"mean": 5.184, "standard_error": 0.083, "cells": 6}, "mean_bond_length_angstrom": {"mean": 1.906, "standard_error": 0.009, "cells": 6}, "formation_energy_ev_per_atom": {"mean": -3.259, "standard_error": 0.006, "cells": 6}, "reuss_lower_bound_on_youngs_modulus_gpa": 147.658, "neighbours": {"Al": {"O": {"number": 4.714, "median_distance_angstrom": 1.817}}, "Hf": {"O": {"number": 6.433, "median_distance_angstrom": 2.114}}, "O": {"Al": {"number": 1.76, "median_distance_angstrom": 1.817}, "Hf": {"number": 0.515, "median_distance_angstrom": 2.114}, "Ta": {"number": 0.656, "median_distance_angstrom": 1.984}}, "Ta": {"O": {"number": 5.857, "median_distance_angstrom": 1.984}}}, "spectrum": {"note": "Near and below the gap it includes the defect states that so fast a quench leaves.", "photon_energy_ev": [4.1, 4.6, 5.1, 5.6, 6.1, 6.6, 7.1, 7.6, 8.1], "epsilon_2": [0.0, 0.0, 0.043, 0.289, 0.932, 1.697, 2.373, 2.78, 2.925]}, "notes_on_the_results": {"remarks": ["HSE06's highest filled and lowest empty levels at Γ, which may be a defect's, lie 4.84, 5.11, 5.07, 4.94 eV apart in the cells. It puts the six levels on each side of the gap 1.15 eV further apart, on average, than r²SCAN does.", "Tauc's line is fitted to the cells' mean r²SCAN spectrum of independent electrons, raised by that much, where α is 30,000 to 200,000 cm⁻¹. α first reaches 10,000 cm⁻¹ at 5.30 eV and 100,000 cm⁻¹ at 6.00 eV.", "The cells' own indices are 1.912, 1.906, 1.837, 1.848, and those cells' mean density is 5.683 g/cm³."]}, "run_times": ["melt and quench on the learned potential PET-MAD-S 1.6 (with VASP's single points, to correct its pressure), 6 runs (97 to 102 atoms): 5,103 to 6,794 s each on 4 vCPUs (AMD EPYC).", "r²SCAN+rVV10 relaxation in VASP, 6 runs (97 to 102 atoms): 231 to 452 s each on 16 vCPUs (AMD EPYC, Intel Xeon).", "r²SCAN response to a field in VASP, 4 runs (97 atoms): 616 to 2,005 s each on 16 vCPUs (AMD EPYC, Intel Xeon).", "r²SCAN+rVV10 force constants in VASP, 4 runs (97 atoms): 525 to 729 s each on 16 vCPUs (AMD EPYC, Intel Xeon).", "r²SCAN+rVV10 elastic constants in VASP, 6 runs (97 to 102 atoms): 781 to 1,118 s each on 16 vCPUs (AMD EPYC, Intel Xeon).", "HSE06 levels in VASP, 4 runs (97 atoms): 99 to 174 s each on 16 vCPUs (AMD EPYC, Intel Xeon).", "r²SCAN optical spectrum in VASP, 4 runs (97 atoms): 490 to 691 s each on 16 vCPUs (AMD EPYC)."]}